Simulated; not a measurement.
{"formula": "Ba2CaCeGd2Cu2Ti2O14", "space_group": "P4mm", "property": "relaxed structure and formation energy", "method": {"name": "r²SCAN+U (U = 3 eV on Cu and 1.4 eV on Ti)", "program": "dft", "known_error": "On oxides, oxysalts and halides of mono- and divalent Cu in our tests, each left out of the fit of its elements' energies, it missed measured formation enthalpies by 0.02 eV per atom on average."}, "notes": ["A learned potential took the relaxation's first steps, and DFT finished it. No distortion of lower symmetry was looked for, except any that an order of spins or orbitals brings, so the crystal may be unstable against one.", "The hull is built from a list of measured and predicted phases of these elements, in the same method. Most of those were relaxed by a learned potential and then loosely by DFT, which in a few left the potential's cell as it was.", "The energies of the metals with a U, and of O₂, F₂ and Cl₂, each have a shift that is fitted to measured formation enthalpies.", "A label such as Ba1 counts that element's sites, in the structure's order.", "Our list of phases has no other structure of this formula, so none was compared.", "The relaxed crystal is itself among the listed phases, one from the Materials Project.", "Its gap is called direct or indirect in the zone of the magnetic cell, which is twice as large as the crystal's primitive cell and folds its bands.", "In our tests on ten oxides and oxychlorides of divalent Cu, the gap in r²SCAN with a U missed measured ones by 0.4 eV on average, and was from 1.0 too narrow to 0.4 too wide.", "r²SCAN+U can choose the wrong magnetic order, or give one to a crystal that really has none."], "caution": "Some of these results are doubtful; see the notes after them.", "values": {"formation_energy_eV_per_atom": -3.084, "energy_above_hull_meV_per_atom": 21, "band_gap_eV": 0.41, "gap_is_direct": false, "least_direct_gap_eV": 1.02, "density_g_per_cm3": 6.52, "volume_Å3_per_atom": 12.91, "magnetic_order": "antiferromagnetic", "kind_of_order_is_decided_in_this_method": true, "net_moment_μB_per_formula_unit": 0.0, "dimensions_of_bonding": 3, "is_polar": true, "nearest_neighbours_Å": {"Ti–O": 1.85, "Cu–O": 1.95, "Gd–O": 2.1, "Ce–O": 2.26, "Ca–O": 2.31, "Ba–O": 2.77}, "neighbours": {"Ba1 and Ba2": "12 O at 2.77 to 3.15 Å [BaO₁₂ cuboctahedron]", "Ca": "9 O (1 at 2.31, 4 at 2.45 and 4 at 2.79 Å)", "Ce": "8 O (4 at 2.26 and 4 at 2.53 Å) [CeO₈ cube]", "Gd1": "8 O (4 at 2.40 and 4 at 2.42 Å) [GdO₈ cube]", "Gd2": "9 O (1 at 2.10, 4 at 2.51 and 4 at 2.76 Å)", "Cu1 and Cu2": "5 O (4 at 1.95 and 1 at 2.37 to 2.42 Å) [CuO₅ square pyramid]", "Ti1 and Ti2": "6 O at 1.85 to 2.15 Å [TiO₆ octahedron, uneven bonds, angles 85 to 95°]", "O1 and O4": "1 Ti at 1.85 to 1.86 Å, 1 Cu at 2.37 to 2.42 Å (Ti–O–Cu 180°) and 4 Ba at 2.77 to 2.78 Å", "O2": "1 Ti at 2.06 Å, 1 Ca at 2.31 Å and 4 Gd at 2.76 Å", "O3": "1 Gd at 2.10 Å, 1 Ti at 2.15 Å and 4 Ca at 2.79 Å", "O5": "2 Cu at 1.95 Å (168° apart), 2 Gd at 2.42 Å and 2 Ba at 2.94 Å", "O6": "2 Ce at 2.26 Å and 2 Gd at 2.40 Å", "O7": "2 Cu at 1.95 Å (170° apart), 2 Ce at 2.53 Å and 2 Ba at 2.89 Å", "O8": "2 Ti at 1.95 Å (169° apart), 2 Gd at 2.51 Å and 2 Ba at 3.15 Å", "O9": "2 Ti at 1.95 Å (170° apart), 2 Ca at 2.45 Å and 2 Ba at 3.08 Å"}, "shortest_distances_of_other_pairs_Å": {"Ca–Ti": 3.21, "Gd–Cu": 3.21, "Gd–Ti": 3.27, "Ce–Cu": 3.28, "Ba–Cu": 3.38, "Ba–Ti": 3.53, "Ba–Gd": 3.66, "Ce–Gd": 3.77, "Ba–Ce": 3.77, "Ca–Gd": 3.77, "Ba–Ca": 3.88, "Ba–Ba": 3.88, "Ca–Ca": 3.88, "Ce–Ce": 3.88, "Gd–Gd": 3.88, "Cu–Cu": 3.88, "Ti–Ti": 3.88}, "lowest_mixture_of_other_formulas": [{"formula": "BaTiO3", "space_group": "R3m", "share_of_atoms": 0.417, "formation_energy_eV_per_atom": -3.412, "structure_is_from": "the Materials Project"}, {"formula": "Gd2O3", "space_group": "Ia-3", "share_of_atoms": 0.208, "formation_energy_eV_per_atom": -3.81, "structure_is_from": "the Materials Project"}, {"formula": "CaCu3O4", "space_group": "Pm-3n", "share_of_atoms": 0.2, "formation_energy_eV_per_atom": -1.446, "structure_is_from": "the Materials Project"}, {"formula": "CeO2", "space_group": "Fm-3m", "share_of_atoms": 0.125, "formation_energy_eV_per_atom": -3.816, "structure_is_from": "the Materials Project"}, {"formula": "Ca2CuO3", "space_group": "Immm", "share_of_atoms": 0.05, "formation_energy_eV_per_atom": -2.476, "structure_is_from": "the Materials Project"}], "energy_above_that_mixture_meV_per_atom": 21}, "structure": {"cell": {"a": 3.882, "c": 20.554}, "sites": [["Ba", "1a", 0, 0, 0], ["Ba", "1b", 0.5, 0.5, 0.487], ["Ca", "1a", 0, 0, 0.8113], ["Ce", "1b", 0.5, 0.5, 0.3037], ["Gd", "1a", 0, 0, 0.1782], ["Gd", "1b", 0.5, 0.5, 0.6853], ["Cu", "1a", 0, 0, 0.391], ["Cu", "1b", 0.5, 0.5, 0.0973], ["Ti", "1a", 0, 0, 0.5989], ["Ti", "1b", 0.5, 0.5, 0.8921], ["O", "1a", 0, 0, 0.5085], ["O", "1a", 0, 0, 0.6989], ["O", "1b", 0.5, 0.5, 0.7873], ["O", "1b", 0.5, 0.5, 0.982], ["O", "2c", 0.5, 0, 0.1075], ["O", "2c", 0.5, 0, 0.2473], ["O", "2c", 0.5, 0, 0.3827], ["O", "2c", 0.5, 0, 0.6078], ["O", "2c", 0.5, 0, 0.8839]], "relaxed_in": "r²SCAN+U (U = 3 eV on Cu and 1.4 eV on Ti)", "before_relaxation": {"source": "a calculated one from the Materials Project", "space_group": "P4mm", "cell": {"a": 3.905, "c": 20.752}, "sites": [["Ba", "1a", 0, 0, 0], ["Ba", "1b", 0.5, 0.5, 0.4861], ["Ca", "1a", 0, 0, 0.8102], ["Ce", "1b", 0.5, 0.5, 0.3042], ["Gd", "1a", 0, 0, 0.1811], ["Gd", "1b", 0.5, 0.5, 0.6843], ["Cu", "1a", 0, 0, 0.3893], ["Cu", "1b", 0.5, 0.5, 0.0976], ["Ti", "1a", 0, 0, 0.5972], ["Ti", "1b", 0.5, 0.5, 0.8924], ["O", "1a", 0, 0, 0.5074], ["O", "1a", 0, 0, 0.698], ["O", "1b", 0.5, 0.5, 0.7864], ["O", "1b", 0.5, 0.5, 0.9823], ["O", "2c", 0.5, 0, 0.1082], ["O", "2c", 0.5, 0, 0.2469], ["O", "2c", 0.5, 0, 0.3812], ["O", "2c", 0.5, 0, 0.6061], ["O", "2c", 0.5, 0, 0.8843]]}}, "notes_on_the_results": {"notes": ["Through its 12 O, Ba1 shares faces with 4 Ba, 1 Ca, 1 Gd, 4 Cu and 4 Ti, and corners with 4 Ba, 4 Ca and 4 Gd. Through its 12 O, Ba2 shares faces with 4 Ba, 1 Ce, 1 Gd, 4 Cu and 4 Ti, and corners with 4 Ba, 4 Ce and 4 Gd. Through its 9 O, Ca shares faces with 1 Ba, 4 Ca and 4 Ti, edges with 4 Gd, and corners with 4 Ba, 4 Ca and 1 Ti. Through its 8 O, Ce shares a face with 1 Ba, edges with 4 Ce, 4 Gd and 4 Cu, and corners with 4 Ba. Through its 8 O, Gd1 shares a face with 1 Ba, edges with 4 Ce, 4 Gd and 4 Cu, and corners with 4 Ba. Through its 9 O, Gd2 shares faces with 1 Ba, 4 Gd and 4 Ti, edges with 4 Ca, and corners with 4 Ba, 4 Gd and 1 Ti. Through its 5 O, Cu1 shares faces with 4 Ba, edges with 4 Ce, and corners with 4 Cu (Cu–O–Cu 170°) and 1 Ti. Through its 5 O, Cu2 shares faces with 4 Ba, edges with 4 Gd, and corners with 4 Cu (Cu–O–Cu 168°) and 1 Ti. Through its 6 O, Ti1 shares faces with 4 Ba and 4 Gd, and corners with 1 Ca, 1 Cu and 4 Ti (Ti–O–Ti 169°). Through its 6 O, Ti2 shares faces with 4 Ba and 4 Ca, and corners with 1 Gd, 1 Cu and 4 Ti (Ti–O–Ti 170°).", "The formation energy is relative to bcc Ba, fcc Ca, fcc Ce, ferromagnetic hcp Gd, Cu's fitted energy, Ti's fitted energy and O₂'s fitted energy.", "Occupations of the d shells' natural orbitals, out of 1 for each spin, with U = 3 eV on Cu and 1.4 eV on Ti: Cu1, majority 1.00 × 3, 0.98, 0.97 and minority 1.00 × 3, 0.97, 0.42; Cu2, majority 1.00 × 3, 0.98, 0.97 and minority 1.00 × 3, 0.97, 0.42; Ti1, 0.31, 0.28, 0.19, 0.18, 0.16 in both spins; Ti2, 0.30, 0.29, 0.19 × 2, 0.17 in both spins.", "The electrons with a U may settle in several states, and this is the lowest that a search found in this cell."]}, "run_times": {"relaxation_and_ground_state": ["The learned potential PET-OMat, first guess at the structure, which DFT may not use (24 atoms): 12 s on 4 vCPUs (Intel Xeon).", "r²SCAN+U single point, 17 runs (24 atoms, spin-polarised): from 92 s (36 k-points) to 6.1 min (64 k-points, light settings) on 4 vCPUs (Intel Xeon), summing to 69 min.", "r²SCAN+U single point, 8 runs (spin-polarised): from 60 s (48 atoms, 12 k-points, light settings) to 7.5 min (48 atoms, 64 k-points) on 16 vCPUs, summing to 21 min.", "r²SCAN+U search for the lowest filling of the orbitals, 3 runs (spin-polarised, light settings): from 1.7 min to 5.0 min (both of those: 24 atoms, 16 k-points) on 4 vCPUs (Intel Xeon), summing to 9.9 min.", "r²SCAN+U relaxation, 3 runs (spin-polarised): from 8.9 min (24 atoms, 128 k-points, 9 steps) to 68 min (48 atoms, 64 k-points, 12 steps) on 16 vCPUs (Intel Xeon), summing to 88 min.", "r²SCAN+U single point with band energies, 3 runs (48 atoms, 64 k-points, spin-polarised): from 12 min (bands at 48 k-points) to 18 min (bands at 69 k-points) on 16 vCPUs (Intel Xeon), summing to 43 min.", "Together these used 46 vCPU-hours."]}}